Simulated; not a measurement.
{"material": "amorphous Sb₅₃Se₄₇", "nominal_atomic_percent": {"Sb": 53.0, "Se": 47.0}, "how_its_cells_were_made": "A learned potential (a NEP) cooled 6 melts of about 100 atoms (starting temperature 1200 K) at 0.7 K/ps, under 0.3 GPa, and another, PET-MAD, annealed them. VASP, in r²SCAN+rVV10 without spin, then relaxed each glass's atoms and volume at 0 K. The melts were cooled under a load, which was chosen to bring six trial glasses near their measured densities. So fast a quench leaves more disorder than a real glass has, and the composition may really crystallise or unmix.", "cells": 6, "density": {"method": "The volume that VASP's r²SCAN+rVV10 gave after the learned potential's quench.", "known_error": "It was about 4% under the measured density in 32 chalcogenide glasses and films.", "g_per_cm3": 5.52}, "thermal_conductivity": {"method": "Calculated by the harmonic theory of Allen and Feldman, in r²SCAN+rVV10 without spin, by our plane-wave PAW DFT code. That relaxed each cell's atoms again at its volume, to 0.003 eV/Å, and found its force constants by perturbation theory, at 300 eV and Γ. They were interpolated to 4×4×4 wavevectors, with the long-ranged forces of the Born charges. Those forces are left out in cells 1, 2 and 6, where the filled and empty levels at that k-point, which may be a defect's, lie within 0.5 eV, and the levels there are smeared by 0.05 eV. A mode's diffusivity sums its couplings to the others by the heat flux, and we gave that sum's delta function a Gaussian's standard deviation of 0.31 to 0.32 meV, which is four spacings of the lower half of the modes. The modes have Bose–Einstein statistics, and the structure is frozen at every temperature. Anharmonicity, the long free paths of sound waves, any electrons' heat and a film's interfaces are left out.", "known_error": "It usually reads low, and it failed its check on changes. For about 35 chalcogenide glasses and films at room temperature, it gave a median of about 0.75 of the measured value, and 0.6 to 1.15 for eight in ten. Most bulk selenides read about 0.7, as did Ge₂Sb₂Te₅, the best-measured film, while one laboratory's films and two Te-rich glasses mostly read high. It followed the changes among bulk Ge–Ga–Se glasses, but among like tellurides it did worse than assuming none. Other temperatures are unchecked, and many such glasses soften or crystallise below 600 K.", "numerical_tests": "In tests on about ten chalcogenide cells, another k-point moved the value at 300 K by up to 4%, and the recommended 500 eV by about 1% at most. Leaving out the Born charges' forces lowered it by 2 to 6%. VASP's force constants, with our own sum, gave 7% more in one cell. Twice the atoms moved GeSe₂'s by −1 ± 3%.", "cautions": ["Some of these results are doubtful; see the notes after them."], "at_300_k_w_per_m_k": 0.177, "its_standard_error_over_the_cells": 0.005, "by_cell_at_300_k_w_per_m_k": {"1": 0.17, "2": 0.193, "3": 0.185, "4": 0.164, "5": 0.182, "6": 0.168}, "thermal_diffusivity_at_300_k_mm2_per_s": 0.135, "by_temperature_w_per_m_k": {"100 K": 0.161, "150 K": 0.171, "200 K": 0.174, "250 K": 0.176, "300 K": 0.177, "400 K": 0.178, "500 K": 0.179, "600 K": 0.179}, "notes_on_the_results": {"cautions": ["In cells 3, 5 and 6, some interpolated modes away from Γ are imaginary, and are left out."]}}, "minimum_thermal_conductivity": {"method": "Cahill and Pohl's formula, for comparison, with the speeds of sound from Voigt's averages of VASP's r²SCAN+rVV10 elastic constants. For those a learned potential proposed how the ions follow a strain.", "known_error": "It reads high. For about 35 chalcogenides, the value at 300 K was a median 1.3 times the measured one, and 1.1 to 2.1 for eight in ten. Such cells' Young's moduli average about 14% under the measured ones, so the speeds are probably a little low.", "longitudinal_and_transverse_speeds_km_per_s": [2.35, 1.25], "at_300_k_w_per_m_k": 0.27, "at_high_temperature_w_per_m_k": 0.28}, "thermodynamics": {"method": "Our harmonic sums over the same r²SCAN+rVV10 modes of our DFT code, at constant volume.", "known_error": "They weren't checked against measurements. They leave out anharmonicity, expansion, the glass transition and the configurational entropy.", "heat_capacity_j_per_g_k": {"100 K": 0.194, "150 K": 0.219, "200 K": 0.23, "250 K": 0.235, "300 K": 0.238, "400 K": 0.241, "500 K": 0.243, "600 K": 0.243}, "vibrational_entropy_at_300_k_j_per_k_and_mole_of_atoms": 46.0, "zero_point_energy_mev_per_atom": 20.6}, "vibrations": {"method": "Our sums over the same harmonic r²SCAN+rVV10 modes and Allen–Feldman diffusivities of our DFT code, with the cells pooled. A participation ratio is 1 where all atoms share a mode's energy equally.", "known_error": "They weren't checked against measurements. In four cells of various glasses, VASP's wavenumbers agreed within about 5 cm⁻¹ (root mean square). So small a cell describes the lowest band poorly, and overstates a localised mode's participation ratio.", "columns": ["per cent of the modes", "their mean diffusivity in mm²/s", "per cent of the conductivity at 300 K", "their mean participation ratio at Γ", "per cent of the infrared intensity at Γ, by the Born charges of cells 3, 4 and 5"], "by_wavenumber_per_cm": {"0 to 20": [2.7, 0.535, 11.0, 0.39, 0.9], "20 to 40": [10.1, 0.307, 23.7, 0.5, 3.4], "40 to 60": [13.6, 0.211, 21.9, 0.52, 4.8], "60 to 80": [14.0, 0.158, 16.7, 0.47, 7.6], "80 to 100": [10.7, 0.114, 9.2, 0.4, 8.1], "100 to 120": [6.4, 0.07, 3.4, 0.23, 9.5], "120 to 140": [5.1, 0.043, 1.6, 0.14, 8.8], "140 to 160": [9.1, 0.043, 2.9, 0.19, 14.7], "160 to 180": [9.5, 0.051, 3.5, 0.21, 18.3], "180 to 200": [9.0, 0.057, 3.6, 0.23, 13.4], "200 to 220": [8.5, 0.039, 2.4, 0.18, 9.1], "220 to 240": [1.0, 0.01, 0.1, 0.06, 0.9], "240 to 260": [0.1, 0.001, 0.0, 0.02, 0.5]}}, "dielectric_response": {"method": "Perturbation theory in r²SCAN+rVV10 by our DFT code, on one shifted k-point, with the ions' part from the harmonic modes at Γ. One soft mode can dominate that part in a cell, so these are medians over cells 3, 4 and 5.", "known_error": "These weren't checked against measurements, and defect levels in a quenched cell's gap can inflate them. In 99 chalcogenide cells the electronic constant was a median 6% above that of a method in VASP, and the static one 9%. In cells 3, 4 and 5, the program warned that the k-points may be too few for this response.", "electronic_dielectric_constant": 15.6, "static_dielectric_constant": 39.5, "mean_born_charges_e": {"Sb": 2.21, "Se": -2.49}}, "run_times": ["r²SCAN+rVV10 relaxation, perturbation theory and Allen–Feldman sums in our DFT code, 3 runs (98 to 102 atoms): 993 to 1,036 s each on 16 vCPUs (AMD EPYC).", "r²SCAN+rVV10 relaxation, perturbation theory with a field and Allen–Feldman sums in our DFT code, 3 runs (98 to 102 atoms): 1,093 to 3,297 s each on 16 vCPUs (AMD EPYC)."]}